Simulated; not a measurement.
{"formula": "Hf2AuC", "space_group": "Cmcm", "property": "Bader charges", "method": {"name": "r²SCAN, with Bader's analysis of the density", "program": "our DFT code", "known_error": "In our tests on over 100 crystals, our DFT code's and VASP's mean charges of an element differed by 0.01 e in the median, and by about 0.3 e at most, in perchlorates, where our DFT code's match a calculation with all the electrons."}, "notes": ["Sites are numbered by element in the order of the structure's list, and are given only where an element's atoms differ by 0.05 e or more.", "A Bader charge is not an oxidation state: in a salt it's usually smaller, and in an alloy it also counts how the atoms share the space.", "Our own script averages the atoms' charges, and gives any maximum of the density on a bond between two like atoms of a non-metal or metalloid to those atoms.", "Electrons between the atoms, as in an electride, count as an atom's unless the density has a maximum there.", "The values leave out spin–orbit coupling."], "values": {"mean_charges_e": {"Hf": 1.77, "Au": -1.3, "C": -2.24}, "charges_of_unlike_sites_e": {"Hf1": 1.83, "Hf2": 1.71}, "mean_basin_volumes_Å3": {"Hf": 13.3, "Au": 23.7, "C": 13.9}}, "structure": {"cell": {"a": 3.23, "b": 17.178, "c": 4.624}, "sites": [["Hf", "4c", 0, 0.1046, 0.25], ["Hf", "4c", 0, 0.2895, 0.25], ["Au", "4c", 0, 0.4549, 0.25], ["C", "4c", 0, 0.6971, 0.25]], "relaxed_in": "r²SCAN", "starting_structure": "a calculated one from the Open Quantum Materials Database"}, "ground_state": {"method": "r²SCAN", "program": "our DFT code", "energy_above_hull_meV_per_atom": 5, "magnetic_order": "none"}, "run_times": {"this_property": ["Our DFT code, r²SCAN single point with Bader charges (8 atoms, 825 k-points): 30 s on 4 vCPUs (AMD EPYC)."]}}